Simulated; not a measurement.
{"formula": "LaAuZn2", "space_group": "Cmcm", "property": "optical response and colour of a metal", "method": {"name": "r²SCAN", "program": "dft", "known_error": "In our tests on 21 metals, its reflectance near 633 nm missed the measured one by 4 percentage points in the median, but by 19 to 28 in copper, TiN and AuAl₂, and in an earlier test by 38 in VN."}, "notes": ["The spectrum is that of independent particles, without local fields or spin–orbit coupling. The free electrons' damping isn't calculated, but taken as 0.1 eV. The transitions between bands are smeared by 0.1 eV, and their lifetimes, which would smooth peaks and dips, are left out.", "A reflectance is a flat surface's at normal incidence, and the colour is that of its mirror reflection in daylight. They and ε are means over polarisations. The film is free-standing and has that mean ε, and the sunlight is AM1.5G. The sphere is far smaller than the wavelength, and a value for a range is a mean over photon energy. The dip is the lowest clear local minimum from 390 to 750 nm, and its place is only rough.", "r²SCAN puts the filled d bands of Au too high, so any transitions from them begin too low, in a true metal by some tenths of an eV. r²SCAN misplaces the f levels of La, so the transitions from or to them are unreliable.", "The lowest plasmon is taken as the first energy at which ε₁ rises through zero with an ε₂ under 2, or under 5 if that zero is sharp. The strongest peak of energy loss can lie far higher. Over 8 eV ε₁ often grazes zero, so the plasmon can be many eV wide, and another zero could have counted. Its energy hasn't been tested against measurement."], "structure": {"cell": {"a": 4.679, "b": 10.236, "c": 6.861}, "sites": [["La", "4c", 0, 0.0947, 0.25], ["Au", "4c", 0, 0.797, 0.25], ["Zn", "8f", 0, 0.3785, 0.0638]], "relaxed_in": "r²SCAN", "starting_structure": "a calculated one from the Alexandria database"}, "values": {"unscreened_plasma_energy_of_free_electrons_eV": 3.97, "least_unscreened_plasma_energy_over_polarisations_eV": 3.51, "polarisation_of_plasmon_and_onset": "along a", "lowest_plasmon_eV": 12.43, "interband_onset_eV": null, "reflectance_percent": {"450 nm": 55, "550 nm": 61, "633 nm": 56, "650 nm": 56}, "permittivity_at_633_nm": {"ε1": -1.5, "ε2": 22}, "dip_in_reflectance": {"wavelength_nm": 630, "reflectance_percent": 56}, "interband_ε2": {"0.5 eV": 76, "0.75 eV": 56, "1 eV": 37, "1.25 eV": 24, "1.5 eV": 20, "2 eV": 22, "3 eV": 9.8, "5 eV": 6.5}, "plasmonic_quality_−ε1/ε2_at_633_nm": 0.07, "colour_CIELAB": {"L*": 82, "a*": -5, "b*": 4, "C*": 7}, "sunlight_absorbed_by_an_opaque_piece_percent": 38, "daylight_through_a_10_nm_film_percent": 21, "width_of_hyperbolic_range_eV": 0.0, "absorption_of_a_small_sphere_in_water_um2_per_um3": {"400 to 700 nm": 19, "700 to 1350 nm": 5.6}, "mean_interband_ε2_from_800_to_2500_nm": 40}, "ground_state": {"method": "r²SCAN", "program": "dft", "energy_above_hull_meV_per_atom": 19, "magnetic_order": "none"}, "notes_on_the_results": {"notes": ["The free electrons' plasma energy is 3.97 eV (4.5 along a, 3.5 along b and 3.9 along c). The plasmon is given for light polarised along a, where the crystal conducts best. That polarisation's ε₁ first rises through zero at 4.06 eV, but with an ε₂ of 8.0 that is too damped to count as a plasmon. The lowest zero that is sharp, or has little loss, is the plasmon at 12.43 eV.", "For light polarised along a, the ε₂ of the transitions between bands is already over 1 at 0.3 eV, the lowest energy that is looked at, so no onset is given. A clear window, in which it stays under 1 just above the plasmon, is looked for only where the plasmon lies under 5 eV.", "At 633 nm, by axis, ε is −1.8 + 16i along a, 0.69 + 31i along b and −3.5 + 17i along c. Depending on the polarisation, it reflects 52% along a, 60% along b and 56% along c, a contrast of 8 points.", "The absorption of a small sphere of it in water has no strong, clear peak between 0.5 and 5 eV, but rises to 69 μm² per μm³ by 5 eV. The sphere's plasmon needs ε₁ near −3.5 and a small ε₂.", "From 1.47 eV to 1.97 eV, ε₁ is negative for one polarisation and positive for another, and that is the widest of several such stretches. But to count as hyperbolic it has to be larger in size than ε₂ in both, and no such range is 0.05 eV wide. Within that stretch it comes nearest at 1.60 eV, where ε is −6.1 + 20i along a, 5.0 + 24i along b and −5.2 + 20i along c."]}, "run_times": {"this_property": ["r²SCAN single point with independent-particle optics (8 atoms, 480 k-points, 240-point k-mesh for the optics, 128 bands, k·p interpolation between the k-points): 1.7 min on 4 vCPUs (AMD EPYC)."]}}